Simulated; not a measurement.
{"formula": "Ba3AlN3", "space_group": "P6_3/m", "property": "lattice thermal conductivity", "of": {"temperature_K": 300}, "method": {"name": "the phonons' Boltzmann equation with three-phonon, four-phonon and isotope scattering, and wave-like tunnelling between branches, on forces from r²SCAN", "program": "The DFT code, phono3py 4.13 and FourPhonon 1.3, with our own scripts for the force constants", "known_error": "In our test of r²SCAN near 300 K on 44 crystals that are bonded in three dimensions, it lay typically 13% above single crystals' measured values and 50% above polycrystals', and one in ten was off by a factor of 2."}, "notes": ["The crystal is taken as perfectly ordered, and any mixing of its elements on one kind of site, as in a solid solution, would usually lower the conductivity, and greatly if their masses differ widely.", "The conductivity is a mean over directions, for the perfect lattice as it is at 0 K, whether or not that survives to this temperature.", "The force constants were fitted to the forces in 86 randomly displaced supercells, with Born charges found by perturbation theory with r²SCAN.", "The strongest bonds set the cubic forces' share, which says little of a loosely held atom.", "The carriers' medians are weighted by the heat that each mode carries, and that of the free path needn't be the product of the other two. These medians follow whichever modes still carry the heat, so more scattering can raise them.", "Branches are counted from the lowest at each wavevector.", "The phonons' mesh has 539 wavevectors, and a listed mode's share of the heat is that of all its equivalent wavevectors together. The modes nearest Γ also stand for the longer waves that the mesh misses, so their shares, and those of the lowest frequencies, depend on the mesh.", "Tunnelling between branches is in the conductivity, and is left out of the shares of the heat and of the medians.", "Wavevectors q are in the reciprocal axes of the conventional cell."], "structure": {"cell": {"a": 8.16, "c": 5.632}, "sites": [["Ba", "6h", 0.3623, 0.0647, 0.25], ["Al", "2c", "1/3", "2/3", 0.25], ["N", "6h", 0.1211, 0.6915, 0.25]], "relaxed_in": "r²SCAN", "starting_structure": "a calculated one from the Materials Project"}, "values": {"conductivity_W_per_m_K": 2.6, "conductivity_by_axis_W_per_m_K": {"a": 1.9, "b": 1.9, "c": 3.8}, "isotopically_pure_conductivity_W_per_m_K": 2.6, "conductivity_in_100_nm_grains_W_per_m_K": 1.8, "conductivity_by_axis_within_one_100_nm_grain_W_per_m_K": {"a": 1.3, "b": 1.3, "c": 2.8}, "frequency_below_which_heat_is_carried_in_100_nm_grains_cm-1": {"50%": 46, "90%": 221}, "percent_of_heat_by_the_lowest_three_branches_in_100_nm_grains": 58, "lattice_thermal_diffusivity_mm2_per_s": 1.7, "isochoric_heat_capacity_MJ_per_m3_K": 1.52, "heat_carriers": {"median_free_path_nm": 27, "median_speed_km_per_s": 1.9, "median_lifetime_ps": 14, "percent_of_heat_capacity_that_carries_half_the_heat": 1.1}, "frequency_below_which_heat_is_carried_cm-1": {"50%": 34, "90%": 185}, "percent_of_heat_by_frequency_cm-1": {"0 to 25": 32, "25 to 50": 36, "50 to 75": 11, "75 to 100": 7, "100 to 125": 2, "125 to 150": 0, "150 to 175": 0, "175 to 200": 1, "200 to 225": 3, "225 to 250": 2, "over 250": 4}, "percent_of_heat_by_branch": {"1": 17, "2": 35, "3": 19, "4": 4, "5": 3, "6": 1, "7 to 42": 21}, "modes_that_carry_the_most_heat": [{"branch": 2, "at": "q = (1/7, 0, 0)", "equivalent_wavevectors": 6, "frequency_cm-1": 15, "speed_km_per_s": 2.1, "lifetime_ps": 180, "percent_of_heat": 9.8}, {"branch": 3, "at": "q = (1/7, 0, 1/11)", "equivalent_wavevectors": 12, "frequency_cm-1": 32, "speed_km_per_s": 3.8, "lifetime_ps": 20, "percent_of_heat": 5.2}, {"branch": 2, "at": "q = (0, 0, 1/11)", "equivalent_wavevectors": 2, "frequency_cm-1": 12, "speed_km_per_s": 2.2, "lifetime_ps": 220, "percent_of_heat": 3.4}, {"branch": 1, "at": "q = (0, 0, 1/11)", "equivalent_wavevectors": 2, "frequency_cm-1": 12, "speed_km_per_s": 2.2, "lifetime_ps": 220, "percent_of_heat": 3.4}, {"branch": 3, "at": "q = (1/7, 0, 0)", "equivalent_wavevectors": 6, "frequency_cm-1": 20, "speed_km_per_s": 2.8, "lifetime_ps": 35, "percent_of_heat": 3.2}, {"branch": 2, "at": "q = (1/7, 0, 1/11)", "equivalent_wavevectors": 12, "frequency_cm-1": 17, "speed_km_per_s": 1.8, "lifetime_ps": 49, "percent_of_heat": 3.2}, {"branch": 2, "at": "q = (1/7, 1/7, 0)", "equivalent_wavevectors": 6, "frequency_cm-1": 25, "speed_km_per_s": 2.1, "lifetime_ps": 56, "percent_of_heat": 2.1}, {"branch": 2, "at": "q = (1/7, 0, 2/11)", "equivalent_wavevectors": 12, "frequency_cm-1": 26, "speed_km_per_s": 1.9, "lifetime_ps": 38, "percent_of_heat": 2.0}], "heat_capacity_weighted_anharmonic_linewidth_percent_of_frequency": 3.4, "cubic_forces_at_classical_thermal_displacements_percent_of_harmonic": 19, "four_phonon_percent_of_heat_carrying_phonons_scattering": 9, "tunnelling_percent_of_conductivity": 8}, "ground_state": {"method": "r²SCAN", "program": "dft", "energy_above_hull_meV_per_atom": 79, "magnetic_order": "none"}, "notes_on_the_results": {"notes": ["The conductivity would be 11% higher without four-phonon scattering, and 1% lower in the relaxation-time approximation.", "Our own correction for the longest sound waves, which phono3py's mesh samples poorly, gives 12% of the conductivity.", "The grains' walls are taken to scatter every phonon. The conductivity in grains includes 0.22 W/(m K) of tunnelling, which was calculated again with the walls' scattering added to the modes' widths. The values by axis within one grain include tunnelling.", "Tunnelling isn't calculated again for the mean values without four-phonon scattering and with one isotope of each element, but is held at 0.22 W/(m K).", "By the fitted force constants, the lowest optical mode at Γ is 61 cm⁻¹, moving the atoms mostly perpendicular to c, with 97% of its kinetic energy on Ba; and the lowest mode of the waves that double the cell, at M, is 32 cm⁻¹, moving the atoms mostly perpendicular to c, with 87% of its kinetic energy on Ba. Under 40 cm⁻¹ the fit can be off by tens of cm⁻¹, and can hide a weak instability. A mode can be low because its atoms are heavy, so these shares needn't show which atom is held most loosely.", "A separate calculation of its harmonic spectrum, by frozen waves, found no imaginary mode at its own wavevectors.", "The remaining notes are on the crystal's structure and ground state.", "Another structure of this formula, one built by analogy with a form of Ca₃AlN₃, in space group P2_1/c, lies 22 meV per atom below the crystal.", "At its size, the gap in r²SCAN is typically 20 to 40% too narrow, by our tests, and can be under half the real one."]}, "run_times": {"this_property": ["Drawing of randomly displaced supercells: 2 s on 4 vCPUs (Intel Xeon).", "r²SCAN single point, 86 runs: from 7 s (56 atoms, 4 k-points) to 30 s (70 atoms, 2×2×2 k-mesh) on 16 vCPUs (AMD EPYC), summing to 22 min.", "r²SCAN single point, 4 runs (42 atoms, 6 k-points): 19 to 24 s each on 4 vCPUs (AMD EPYC), summing to 85 s.", "r²SCAN DFPT permittivity and Born charges with their ground state (14 atoms, 175 k-points, further k-points of its own for the field's response): 46 s on 16 vCPUs (AMD EPYC).", "phono3py and FourPhonon, phonon Boltzmann transport with three-phonon scattering and randomly sampled four-phonon processes, after a fit of force constants to given forces (14 atoms, 539 three-phonon q-points): 2.1 min on 16 vCPUs (Intel Xeon).", "Together these used 6.6 vCPU-hours."]}}